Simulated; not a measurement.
{"formula": "IrPdSb", "space_group": "P2_1/m", "property": "band gap", "method": {"name": "HSE06, without phonons or spin–orbit coupling, but for the values that name the coupling", "program": "dft", "known_error": "In our tests HSE06 closed several narrow gaps, of up to 0.3 eV, and an optical one of 0.75 eV. A zero can also be false where the real crystal has a lower symmetry."}, "structure": {"cell": {"a": 4.14, "b": 4.051, "c": 6.361, "beta": 96.1}, "sites": [["Ir", "2e", 0.2495, 0.25, 0.4976], ["Pd", "2e", 0.8305, 0.25, 0.8454], ["Sb", "2e", 0.705, 0.25, 0.2373]], "relaxed_in": "r²SCAN", "starting_structure": "a calculated one from the Alexandria database"}, "values": {"band_gap_eV": 0.0, "band_gap_with_spin_orbit_eV": 0.0}, "ground_state": {"method": "r²SCAN", "program": "dft", "energy_above_hull_meV_per_atom": 91, "band_gap_eV": 0.0, "band_gap_with_spin_orbit_eV": 0.0, "magnetic_order": "none"}, "notes_on_the_results": {"notes": ["When HSE06 is made self-consistent with spin–orbit coupling, there is still no gap."]}, "run_times": {"this_property": ["HSE06 single point with band energies (6 atoms, 168 k-points, bands at 8 k-points): 18 s on 16 vCPUs (AMD EPYC).", "r²SCAN+SOC single point with band energies (6 atoms, 240 k-points, with a search for the band edges over many further k-points): 12 s on 16 vCPUs (AMD EPYC).", "HSE06+SOC single point with band energies (6 atoms, 168 k-points, bands at 4 k-points): 2.6 min on 16 vCPUs (AMD EPYC).", "Together these used 49 vCPU-minutes."]}}